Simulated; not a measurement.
{"formula": "Ti4C2SbS", "space_group": "P-6m2", "property": "optical response and colour of a metal", "method": {"name": "r²SCAN", "program": "dft", "known_error": "In our tests on 21 metals, its reflectance near 633 nm missed the measured one by 4 percentage points in the median, but by 19 to 28 in copper, TiN and AuAl₂, and in an earlier test by 38 in VN."}, "notes": ["The spectrum is that of independent particles, without local fields or spin–orbit coupling. The free electrons' damping isn't calculated, but taken as 0.1 eV. The transitions between bands are smeared by 0.1 eV, and their lifetimes, which would smooth peaks and dips, are left out.", "A reflectance is a flat surface's at normal incidence, and the colour is that of its mirror reflection in daylight. They and ε are means over polarisations. The film is free-standing and has that mean ε, and the sunlight is AM1.5G. The sphere is far smaller than the wavelength, and a value for a range is a mean over photon energy.", "The lowest plasmon is taken as the first energy at which ε₁ rises through zero with an ε₂ under 2, or under 5 if that zero is sharp. The strongest peak of energy loss can lie far higher."], "values": {"unscreened_plasma_energy_of_free_electrons_eV": 3.9, "least_unscreened_plasma_energy_over_polarisations_eV": 2.63, "polarisation_of_plasmon_and_onset": "across c", "lowest_plasmon_eV": 7.16, "interband_onset_eV": null, "reflectance_percent": {"450 nm": 38, "550 nm": 52, "633 nm": 56, "650 nm": 56}, "permittivity_at_633_nm": {"ε1": -3.2, "ε2": 19}, "interband_ε2": {"0.5 eV": 53, "0.75 eV": 41, "1 eV": 37, "1.25 eV": 30, "1.5 eV": 26, "2 eV": 18, "3 eV": 11, "5 eV": 12}, "plasmonic_quality_−ε1/ε2_at_633_nm": 0.17, "colour_CIELAB": {"L*": 77, "a*": 2, "b*": 14, "C*": 14}, "sunlight_absorbed_by_an_opaque_piece_percent": 44, "daylight_through_a_10_nm_film_percent": 32, "width_of_hyperbolic_range_eV": 0.0, "absorption_of_a_small_sphere_in_water_um2_per_um3": {"400 to 700 nm": 18, "700 to 1350 nm": 5.1}, "mean_interband_ε2_from_800_to_2500_nm": 36}, "structure": {"cell": {"a": 3.216, "c": 12.224}, "sites": [["Ti", "2g", 0, 0, 0.3616], ["Ti", "2h", "1/3", "2/3", 0.1818], ["C", "2i", "2/3", "1/3", 0.2699], ["Sb", "1a", 0, 0, 0], ["S", "1d", "1/3", "2/3", 0.5]], "relaxed_in": "r²SCAN", "starting_structure": "a calculated one from the Open Quantum Materials Database"}, "ground_state": {"method": "r²SCAN", "program": "dft", "energy_above_hull_meV_per_atom": 8, "magnetic_order": "none"}, "notes_on_the_results": {"notes": ["The free electrons' plasma energy is 3.90 eV (4.4 across c and 2.6 along c). The plasmon is given for light polarised across c, where the crystal conducts best. That polarisation's ε₁ first rises through zero at 2.61 eV, but with an ε₂ of 9.1 that is too damped to count as a plasmon. The lowest zero that is sharp, or has little loss, is the plasmon at 7.16 eV. By axis, the lowest plasmons are: 7.16 eV (a zero at 2.61 eV is too damped) across c and none under 8 eV (a zero at 0.40 eV is too damped) along c.", "Up to 8 eV, the mean ε₂ of the transitions between bands has local peaks of 13 at 4.3 eV and 7.4 at 7.5 eV. For light polarised across c, the ε₂ of the transitions between bands is already over 1 at 0.3 eV, the lowest energy that is looked at, so no onset is given. A clear window, in which it stays under 1 just above the plasmon, is looked for only where the plasmon lies under 5 eV.", "At 633 nm, by axis, ε is −4.9 + 19i across c and 0.36 + 18i along c. Depending on the polarisation, it reflects 58% across c and 51% along c, a contrast of 7 points.", "Between 0.5 and 5 eV, a small sphere of it in water absorbs with its most prominent peak at 2.48 eV, where its cross-section for each volume is 23 μm² per μm³ and ε is −1.7 + 9.9i for the polarisation that absorbs most. By 5 eV that cross-section has risen further, to 40. The sphere's plasmon needs ε₁ near −3.5 and a small ε₂.", "From 0.41 eV to 1.59 eV, ε₁ is negative for one polarisation and positive for another, and that is the widest of several such stretches. But to count as hyperbolic it has to be larger in size than ε₂ in both, and no such range is 0.05 eV wide. Within that stretch it comes nearest at 1.37 eV, where ε is −8.0 + 28i across c and 6.9 + 24i along c."]}, "run_times": {"this_property": ["r²SCAN single point with independent-particle optics (8 atoms, 784 k-points, 95 bands, k·p interpolation between the k-points): 95 s on 4 vCPUs (AMD EPYC)."]}}